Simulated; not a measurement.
{"formula": "BiPd2O4", "space_group": "I4_1/a", "property": "optical response and colour of a metal", "method": {"name": "r²SCAN", "program": "dft", "known_error": "In our tests on 21 metals, its reflectance near 633 nm missed the measured one by 4 percentage points in the median, but by 19 to 28 in copper, TiN and AuAl₂, and in an earlier test by 38 in VN."}, "notes": ["The spectrum is that of independent particles, without local fields or spin–orbit coupling. The free electrons' damping isn't calculated, but taken as 0.1 eV. The transitions between bands are smeared by 0.1 eV, and their lifetimes, which would smooth peaks and dips, are left out.", "A reflectance is a flat surface's at normal incidence, and the colour is that of its mirror reflection in daylight. They and ε are means over polarisations. The film is free-standing and has that mean ε, and the sunlight is AM1.5G. The sphere is far smaller than the wavelength, and a value for a range is a mean over photon energy. The dip is the lowest clear local minimum from 390 to 750 nm, and its place is only rough.", "The lowest plasmon is taken as the first energy at which ε₁ rises through zero with an ε₂ under 2, or under 5 if that zero is sharp."], "structure": {"origin_choice": 2, "cell": {"a": 5.879, "c": 10.078}, "sites": [["Bi", "4a", 0, 0.25, 0.125], ["Pd", "8d", 0, 0, 0.5], ["O", "16f", 0.156, 0.0508, 0.3244]], "relaxed_in": "r²SCAN", "starting_structure": "a calculated one from the Open Quantum Materials Database"}, "values": {"unscreened_plasma_energy_of_free_electrons_eV": 1.53, "least_unscreened_plasma_energy_over_polarisations_eV": 0.44, "polarisation_of_plasmon_and_onset": "across c", "lowest_plasmon_eV": null, "interband_onset_eV": null, "reflectance_percent": {"450 nm": 28, "550 nm": 23, "633 nm": 27, "650 nm": 27}, "permittivity_at_633_nm": {"ε1": 6.0, "ε2": 5.7}, "dip_in_reflectance": {"wavelength_nm": 540, "reflectance_percent": 23}, "interband_ε2": {"0.5 eV": 17, "0.75 eV": 4.6, "1 eV": 4.5, "1.25 eV": 5.7, "1.5 eV": 6.1, "2 eV": 5.7, "3 eV": 6.7, "5 eV": 7.4}, "colour_CIELAB": {"L*": 57, "a*": 7, "b*": -6, "C*": 9}, "sunlight_absorbed_by_an_opaque_piece_percent": 68, "daylight_through_a_10_nm_film_percent": 61, "width_of_hyperbolic_range_eV": 0.31, "absorption_of_a_small_sphere_in_water_um2_per_um3": {"400 to 700 nm": 9.9, "700 to 1350 nm": 8.4}, "mean_interband_ε2_from_800_to_2500_nm": 6.0}, "ground_state": {"method": "r²SCAN", "program": "dft", "energy_above_hull_meV_per_atom": 0, "magnetic_order": "none"}, "notes_on_the_results": {"notes": ["The free electrons' plasma energy is 1.53 eV (1.9 across c and 0.4 along c). The plasmon is given for light polarised across c, where the crystal conducts best. That polarisation's ε₁ first rises through zero at 0.94 eV, but with an ε₂ of 4.7 that is too damped to count as a plasmon. With such a loss a zero counts only if its width is under a fifth of its energy, and this one's width is 0.29 eV, which depends on the assumed damping. That polarisation has no plasmon up to 24 eV.", "Up to 8 eV, the mean ε₂ of the transitions between bands has local peaks of 7.0 at 1.6 eV, 9.4 at 3.4 eV and 7.9 at 5.8 eV. For light polarised across c, the ε₂ of the transitions between bands is already over 1 at 0.3 eV, the lowest energy that is looked at, so no onset is given.", "Between 0.5 and 5 eV, a small sphere of it in water absorbs with its most prominent peak at 0.87 eV, where its cross-section for each volume is 16 μm² per μm³ and ε is −3.3 + 3.9i for the polarisation that absorbs most. By 5 eV that cross-section has risen further, to 36. The sphere's plasmon needs ε₁ near −3.5 and a small ε₂.", "From 0.54 eV to 0.85 eV the crystal is hyperbolic: ε₁ is negative for one polarisation and positive for another, and in both larger in size than ε₂. The loss matters least at 0.79 eV, where ε is −7.9 + 4.3i across c and 8.6 + 4.9i along c. Its lower end is set by the positive ε₁, and just beyond it ε is 9.5 + 9.5i along c. Its upper end is set by the negative ε₁, and just beyond it ε is −3.8 + 3.9i across c."]}, "run_times": {"this_property": ["r²SCAN single point with independent-particle optics (14 atoms, 432 k-points, 152 bands, k·p interpolation between the k-points): 2.4 min on 4 vCPUs (AMD EPYC)."]}}